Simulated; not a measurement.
{"formula": "Sr2NbWN5", "space_group": "Cmc2_1", "property": "electric field gradients and quadrupole couplings", "method": {"name": "r²SCAN", "program": "dft", "known_error": "In our tests on 74 crystals, 83 quadrupole couplings of various elements lay typically 10% from the measured ones, and within 25% four times in five, though small ones can be far off."}, "notes": ["The gradients are for atoms at rest. Vzz is the tensor's principal value of largest size. A coupling is the size of eQVzz/h, for the isotope's tabulated quadrupole moment Q (Stone, IAEA, INDC(NDS)-0833, 2021). A site's number counts its element's sites in the structure's order.", "Spin–orbit coupling is left out, which can move the gradients at and beside W. In our tests it moved some heavy elements' by next to nothing, and Bi's in Bi₂Se₃ by over half.", "We haven't compared a gradient at W with measurement, so the known error doesn't cover it.", "The remaining notes are on the crystal's structure and ground state.", "The gap in r²SCAN is typically 20 to 30% too narrow, by our tests."], "caution": "Some of these results are doubtful; see the notes after them.", "structure": {"cell": {"a": 3.335, "b": 14.776, "c": 11.016}, "sites": [["Sr", "4a", 0, 0.1086, 0], ["Sr", "4a", 0, 0.1392, 0.3519], ["Nb", "4a", 0, 0.219, 0.6348], ["W", "4a", 0, 0.4452, 0.234], ["N", "4a", 0, 0.0349, 0.6513], ["N", "4a", 0, 0.2889, 0.0277], ["N", "4a", 0, 0.3236, 0.2775], ["N", "4a", 0, 0.3397, 0.6684], ["N", "4a", 0, 0.4977, 0.8769]], "relaxed_in": "r²SCAN", "starting_structure": "a calculated one from the Alexandria database"}, "values": {"sites": {"Sr1": {"Vzz_1e21_V_per_m2": -9.09, "asymmetry": 0.74, "isotope": "87Sr", "quadrupole_coupling_size_MHz": 67.0, "highest_NQR_line_MHz": 10.7}, "Sr2": {"Vzz_1e21_V_per_m2": -1.42, "asymmetry": 0.93, "isotope": "87Sr", "quadrupole_coupling_size_MHz": 10.5, "highest_NQR_line_MHz": 1.62}, "Nb": {"Vzz_1e21_V_per_m2": 7.82, "asymmetry": 0.82, "Vzz_axis": "at 79° to its shortest bond (to N)", "isotope": "93Nb", "quadrupole_coupling_size_MHz": 60.5, "highest_NQR_line_MHz": 9.52}, "W": {"Vzz_1e21_V_per_m2": -22.8, "asymmetry": 0.73}, "N1": {"Vzz_1e21_V_per_m2": 1.18, "asymmetry": 0.42, "isotope": "14N", "quadrupole_coupling_size_MHz": 0.584, "highest_NQR_line_MHz": 0.499}, "N2": {"Vzz_1e21_V_per_m2": 1.32, "asymmetry": 0.71, "isotope": "14N", "quadrupole_coupling_size_MHz": 0.651, "highest_NQR_line_MHz": 0.603}, "N3": {"Vzz_1e21_V_per_m2": 2.66, "asymmetry": 0.65, "isotope": "14N", "quadrupole_coupling_size_MHz": 1.31, "highest_NQR_line_MHz": 1.2}, "N4": {"Vzz_1e21_V_per_m2": -2.72, "asymmetry": 0.73, "isotope": "14N", "quadrupole_coupling_size_MHz": 1.34, "highest_NQR_line_MHz": 1.25}, "N5": {"Vzz_1e21_V_per_m2": -2.25, "asymmetry": 0.49, "isotope": "14N", "quadrupole_coupling_size_MHz": 1.11, "highest_NQR_line_MHz": 0.97}}}, "ground_state": {"method": "r²SCAN", "program": "dft", "energy_above_hull_meV_per_atom": 21, "magnetic_order": "none"}, "notes_on_the_results": {"notes": ["By Löwdin's projections, Nb's d orbitals hold 3.53 electrons, and dxy + dx²−y² − (dxz + dyz)/2 − dz² is +0.19, with z along the axis of Vzz. These counts move charge from anions to cations, so they compare only between sites with like neighbours, and to about 0.03 electron. A positive imbalance makes Vzz more positive, but uneven p orbitals, which aren't counted, often outweigh it.", "Where the asymmetry is near 1, Vzz's sign and axis say little."]}, "run_times": {"this_property": ["r²SCAN single point with electric field gradients (18 atoms, 160 k-points): 34 s on 4 vCPUs (AMD EPYC).", "r²SCAN single point (18 atoms, 160 k-points): 48 s on 4 vCPUs (AMD EPYC).", "Together these used 5.5 vCPU-minutes."]}}